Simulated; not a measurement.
{"formula": "SrRh2Ga3", "space_group": "P6/mmm", "property": "electric field gradients and quadrupole couplings", "method": {"name": "r²SCAN", "program": "dft", "known_error": "In our tests on 74 crystals, 83 quadrupole couplings of various elements lay typically 10% from the measured ones, and within 25% four times in five, though small ones can be far off."}, "notes": ["The gradients are for atoms at rest. Vzz is the tensor's principal value of largest size. A coupling is the size of eQVzz/h, for the isotope's tabulated quadrupole moment Q (Stone, IAEA, INDC(NDS)-0833, 2021)."], "caution": "Some of these results are doubtful; see the notes after them.", "values": {"sites": {"Sr": {"Vzz_1e21_V_per_m2": 15.1, "asymmetry": 0.0, "isotope": "87Sr", "quadrupole_coupling_size_MHz": 112, "highest_NQR_line_MHz": 18.6}, "Rh": {"Vzz_1e21_V_per_m2": 6.35, "asymmetry": 0.0}, "Ga": {"Vzz_1e21_V_per_m2": -11.4, "asymmetry": 0.92, "Vzz_axis": "along c", "isotope": "69Ga", "quadrupole_coupling_size_MHz": 47.0, "highest_NQR_line_MHz": 26.6}}}, "structure": {"cell": {"a": 5.633, "c": 3.972}, "sites": [["Sr", "1a", 0, 0, 0], ["Rh", "2c", "1/3", "2/3", 0], ["Ga", "3g", 0.5, 0, 0.5]], "relaxed_in": "r²SCAN", "starting_structure": "a calculated one from the Alexandria database"}, "ground_state": {"method": "r²SCAN", "program": "dft", "energy_above_hull_meV_per_atom": 108, "magnetic_order": "none"}, "notes_on_the_results": {"notes": ["By Löwdin's projections, Ga's p orbital along the axis of Vzz holds 0.85 electrons, and the two across it 0.65 each on average. These counts move charge from anions to cations, so they compare only between sites with like neighbours, and to about 0.03 electron. In our tests such counts followed large changes of a gradient, but not always those of about 10%.", "At Sr and Rh, a coarser mesh of k-points may change the gradient by up to a quarter, or by 0.04 × 10²¹ V/m² where it is small.", "Where the asymmetry is near 1, Vzz's sign and axis say little.", "The remaining notes are on the crystal's structure and ground state.", "The crystal lies 108 meV per atom above another structure of this formula, one from OQMD in space group Cmcm."]}, "run_times": {"this_property": ["r²SCAN single point with electric field gradients (6 atoms, 4,725 k-points): 24 s on 16 vCPUs (Intel Xeon).", "r²SCAN single point with electric field gradients (6 atoms, 2,304 k-points): 17 s on 4 vCPUs (AMD EPYC).", "r²SCAN single point (6 atoms, 1,053 k-points): 18 s on 4 vCPUs (Intel Xeon).", "Together these used 8.7 vCPU-minutes."]}}